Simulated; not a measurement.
{"fragment": "CH2CHCH", "formula": "C3H4", "covered_by": "O*, 10 in the cell, or 9.9 a nm²", "face": "Rh(111)", "about": "Part of a network of reactions for the thermal atomic layer deposition of Rh on itself. The slab was cut from the crystal at rev-vdW-DF2's lattice (a = 3.811 Å), and is 6.6 Å thick, with its lowest 50% of atoms held. In rev-vdW-DF2's tests of this slab with Cl, CO and an adatom, a finer k-mesh than the energies' moved an energy of adsorption by up to 0.01 eV (0.6%), a wider cell (where the site was the same) by 0.04 eV (2.1%), and more held layers by 0.06 eV (3.0%), where the percentages are of those energies' mean size. The clean slab has no moment in rev-vdW-DF2, but r²SCAN+rVV10 has a magnetic state that is 3 meV an atom lower, which isn't used.", "method": "Plane-wave PAW DFT in our DFT code. rev-vdW-DF2 made the structures and vibrations, from starts that learned potentials proposed, and r²SCAN+rVV10, optB88-vdW and RPBE are single points on those structures. optB88-vdW is close kin to rev-vdW-DF2, so their agreement shows little. RPBE has no dispersion, so it binds large fragments too weakly, to the slab and to each other. A star marks what is adsorbed. Energies are electronic, with no zero-point energy unless they say so. PET-MAD ran with D3 dispersion. The slab is Rh64, with its lowest 32 atoms held, in a cell of 1.01 nm² by 22.5 Å, with a dipole correction. Its k-mesh is 2×2 shifted for structures and 3×3 shifted for energies, which are extrapolated from a Gaussian smearing of 0.2 eV. Each energy had a search for lower electronic states. rev-vdW-DF2's also tested for a magnet, and the other methods have spin only where it found one. In a bond or a structure the slab's atoms are marked (s) and the layer's (l), and z is from the slab's highest atom under the layer alone. Atoms count as bonded within 1.22 times the sum of their covalent radii plus 0.1 Å, and hollows of different stacking aren't told apart. Wavenumbers are with the slab held still, so by the reduced mass the stretch of a bond to one of its atoms is too low, by up to about half where that atom is much the lighter. The layer is held still too, so the stretch of a heavy atom's bond to one of its light atoms can be several times too low. The layer's copies are spectators, and whatever the equation names is added to them. Every structure has that same count, which stay whole on the slab but are arranged anew, and its energy is taken against the layer alone, as its own search arranged it, which needn't be the lowest way. What is added can squeeze the spectators into the rest of a small cell, which can cost more than on a wide face at this coverage. Only a metal atom that is added, bare or in a complex, may bond to spectators, and not if one of its ligands is their like. Any other bond to one counts as another species, and so as another step. Whether such a layer would form, or last at a process's temperature, isn't tested here.", "the_layer_alone_in_rev-vdW-DF2": {"copies_by_their_bonds": {"O to 3 Rh": 10}}, "known_errors": ["Against 9 binding energies of H, O and small molecules on Ru, Rh and Ir, derived from measurements, the mean absolute error was 0.33 eV (29% of the mean size) in rev-vdW-DF2, 0.49 (43%) in r²SCAN+rVV10, 0.33 (29%) in optB88-vdW and 0.29 (25%) in RPBE. In rev-vdW-DF2, all of them were too strong. RPBE's error is mostly that of NH₃ and two alkanes, which it binds too weakly or not at all. In rev-vdW-DF2, 7 differences between them of over 0.2 eV (0.61 on average) were 25% off, and 100% had the right sign. So rev-vdW-DF2 missed our pass mark (0.2 eV and 25%, with differences under 50% off and 85% right in sign). Trends between faces are barely tested. No measured case had a halogen, a precursor or a large ligand, or was on Mo or a compound.", "That check is of clean faces. Among spectators only two values were checked, water's binding among O on Ru and CO's barrier to burning among O on Rh (with 0.44 of a layer, against the measured 0.5), and the mean absolute error was 0.18 eV (20% of the mean size) in rev-vdW-DF2, 0.33 (37%) in r²SCAN+rVV10, 0.18 (21%) in optB88-vdW and 0.27 (30%) in RPBE. These are too few for a pass.", "A lower arrangement may exist. A fragment that is no step's reactant has seldom had such a start.", "Of 161 random states and tops on covered faces, a search twice as long from another seed found one lower by over 0.1 eV for 29 (18%), by 1.12 eV at most, and only a higher one for 25. It found one for 1 of the 2 that had none.", "In 14 random cases with no spin in the narrower cells, VASP's r²SCAN+rVV10 gave the saddles' heights over their two ends within 0.008 eV of this program's on average (1.0% of their mean size), and 0.04 eV at worst."], "search": "The learned potential PET-MAD relaxed 56 starts, and then 32 changes to the lowest. Some were set aside, as it bonded to a spectator (2 starts); a spectator rose out of contact with the slab (2 starts). Another learned potential relaxed the lowest again. DFT relaxed 4 of the proposed structures.", "reaction": "3 CH4(g) → CH2CHCH* + 4 H2(g)", "its_energy_eV": {"covered": {"rev-vdW-DF2": 3.58, "r²SCAN+rVV10": 3.73, "optB88-vdW": 3.62, "RPBE": 5.05, "range": "1.47 eV, 37% of their mean size (0.15 eV without RPBE)", "signs": "agree"}, "clean": {"rev-vdW-DF2": 2.27, "r²SCAN+rVV10": 2.42, "optB88-vdW": 2.33, "RPBE": 3.5}}, "rise_from_the_clean_face_eV": {"rev-vdW-DF2": 1.31, "r²SCAN+rVV10": 1.3, "optB88-vdW": 1.29, "RPBE": 1.56, "range": "0.27 eV, 20% of their mean size (0.02 eV without RPBE)", "signs": "agree"}, "in_rev-vdW-DF2": {"bonded": "C to 2 Rh; C to 1 Rh (×2)", "bonded_on_the_clean_face": "C to 2 Rh; C to 1 Rh (×2)", "bonds_to_the_slab_Å": {"C1–Rh(s)": [2.03, 2.06], "C3–Rh(s)": [2.3], "C5–Rh(s)": [2.21]}, "own_bonds_Å": {"C1–H2": 1.1, "C1–C3": 1.45, "C3–H4": 1.1, "C3–C5": 1.4, "C5–H6": 1.09, "C5–H7": 1.09}, "bader_charge_e": 0.06, "bader_charges_e": {"C1": -0.18, "H2": 0.1, "C3": -0.07, "H4": 0.09, "C5": -0.08, "H6": 0.09, "H7": 0.09}, "work_function_eV": {"the_layer_alone": 6.58, "with_it": 5.78}, "wavenumbers_cm-1": "146 176 293 311 387 503 592 765 773 893 949 968 1045 1143 1212 1367 1453 2992 3006 3038 3135", "to_the_nearest_spectators_Å": ["H7–O(l) 2.17", "H6–O(l) 2.41", "H4–O(l) 2.77"], "structure_Å": "C1 0.00 0.00 1.53; H2 0.03 -0.86 2.22; C3 0.46 1.30 1.98; H4 1.49 1.35 2.35; C5 -0.35 2.44 2.11; H6 0.09 3.35 2.52; H7 -1.43 2.32 2.24; Rh(s) -1.32 0.00 -0.01; Rh(s) 1.23 -0.09 -0.11; Rh(s) -0.03 2.25 -0.06; O(l) -2.66 3.70 1.11; O(l) -0.06 5.37 1.21; O(l) 3.96 1.48 1.11"}, "run_times": ["a search for a fragment's layers with the learned potential PET-MAD (84 atoms): 712 s on 16 vCPUs (AMD EPYC).", "anneals by molecular dynamics, and relaxations with a learned potential, and not DFT (74 atoms): 93 s on one shared H100.", "relaxations with a learned potential, and not DFT, 2 runs (74 to 81 atoms): 1 to 2 s each on one shared H100.", "rev-vdW-DF2 relaxation of a slab in our DFT code, 9 runs (74 to 81 atoms): 32 to 174 s each on 16 vCPUs (AMD EPYC, Intel Xeon).", "rev-vdW-DF2 single point on a slab in our DFT code, with a search for lower electronic states, 3 runs (74 to 81 atoms): 22 to 400 s each on 16 vCPUs (AMD EPYC, Intel Xeon).", "a search for a fragment's poses with the learned potential PET-MAD (71 atoms): 158 s on 16 vCPUs (AMD EPYC).", "a search for a fragment's poses among spectators with the learned potential PET-MAD (81 atoms): 133 s on 16 vCPUs (AMD EPYC).", "r²SCAN+rVV10 single point on a slab in our DFT code, with a search for lower electronic states, 2 runs (74 to 81 atoms): 106 to 140 s each on 16 vCPUs (AMD EPYC).", "optB88-vdW single point on a slab in our DFT code, with a search for lower electronic states, 2 runs (74 to 81 atoms): 52 to 134 s each on 16 vCPUs (AMD EPYC, Intel Xeon).", "RPBE single point on a slab in our DFT code, with a search for lower electronic states, 2 runs (74 to 81 atoms): 33 to 83 s each on 16 vCPUs (AMD EPYC, Intel Xeon).", "rev-vdW-DF2 force constants of an adsorbate by finite differences in our DFT code, 2 runs (81 atoms): 569 to 776 s each on 16 vCPUs (Intel Xeon)."]}